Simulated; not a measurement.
{"formula": "CaPd4Pt2", "space_group": "I4/mmm", "property": "Bader charges", "method": {"name": "r²SCAN, with Bader's analysis of the density", "program": "our DFT code", "known_error": "In our tests on over 100 crystals, our DFT code's and VASP's mean charges of an element differed by 0.01 e in the median, and by about 0.3 e at most, in perchlorates, where our DFT code's match a calculation with all the electrons."}, "notes": ["A Bader charge is not an oxidation state: in a salt it's usually smaller, and in an alloy it also counts how the atoms share the space.", "Our own script averages the atoms' charges, and gives any maximum of the density on a bond between two like atoms of a non-metal or metalloid to those atoms.", "Electrons between the atoms, as in an electride, count as an atom's unless the density has a maximum there.", "The values leave out spin–orbit coupling."], "structure": {"cell": {"a": 6.684, "c": 5.3}, "sites": [["Ca", "2a", 0, 0, 0], ["Pd", "8h", 0.2961, 0.2961, 0], ["Pt", "4d", 0, 0.5, 0.25]], "relaxed_in": "r²SCAN", "starting_structure": "a calculated one from the Alexandria database"}, "values": {"mean_charges_e": {"Ca": 1.42, "Pd": -0.19, "Pt": -0.33}, "mean_basin_volumes_Å3": {"Ca": 12.5, "Pd": 17.4, "Pt": 18.1}}, "ground_state": {"method": "r²SCAN", "program": "our DFT code", "energy_above_hull_meV_per_atom": 55, "magnetic_order": "none"}, "run_times": {"this_property": ["Our DFT code, r²SCAN single point with Bader charges (7 atoms, 720 k-points): 22 s on 4 vCPUs (AMD EPYC)."]}}